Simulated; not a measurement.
{"formula": "Ba2Fe3F10", "space_group": "P2_1/c", "property": "surface energy and band edges", "of": {"face": "(0 0 1)", "termination": "half a plane of F, with half a plane of F at 0.39 Å, Ba at 0.75 Å, Fe at 1.41 Å, F at 1.74 Å, F at 1.90 Å, F at 2.08 Å, BaF2 at 2.54 Å, Fe at 3.14 Å, 2 F at 4.13 Å, F at 4.36 Å, 2 Fe at 4.48 Å, F at 4.60 Å, 2 F at 4.82 Å, Fe at 5.82 Å, BaF2 at 6.42 Å, F at 6.88 Å, F at 7.05 Å, F at 7.22 Å, Fe at 7.55 Å, Ba at 8.21 Å, 2 F at 8.60 Å, 2 F at 8.99 Å and Ba at 9.38 Å beneath it as cut"}, "method": {"name": "r²SCAN+U (U = 2.5 eV on Fe) on a slab", "program": "dft"}, "notes": ["The cut isn't flat, but goes round some atoms.", "The cut breaks 24.3 Ba–F (2.75 to 3.08 Å) and 4.0 Fe–F (2.14 Å) bonds per nm², for the two new faces together.", "In the slab, the orbitals that have a U started from the crystal's own filling. The free atoms were slightly shaken. The outer ions' other fillings weren't searched, and one may lie lower.", "The slab is bare and stoichiometric. A learned potential (PET-OMat) chose its cut and starting positions, from which r²SCAN+U relaxed it.", "The remaining notes are on the crystal's structure and ground state.", "In our tests on five chlorides and bromides, the gap in r²SCAN with a U was up to 1.5 eV too narrow. We have tested no fluoride, whose gap may be several eV too narrow.", "r²SCAN+U can choose the wrong magnetic order, or give one to a crystal that really has none."], "caution": "Some of these results are doubtful; see the notes after them.", "values": {"surface_energy_J_per_m2": null, "ionisation_energy_eV": null, "electron_affinity_eV": null}, "structure": {"cell": {"a": 7.893, "b": 6.265, "c": 18.545, "beta": 111.46}, "sites": [["Ba", "4e", 0.188, 0.0022, 0.284], ["Ba", "4e", 0.2165, 0.0172, 0.613], ["Fe", "4e", 0.0413, 0.007, 0.9226], ["Fe", "4e", 0.482, 0.0074, 0.822], ["Fe", "4e", 0.4925, 0.7426, 0.9988], ["F", "4e", 0.0068, 0.752, 0.6587], ["F", "4e", 0.0159, 0.7212, 0.507], ["F", "4e", 0.0459, 0.7242, 0.3508], ["F", "4e", 0.2246, 0.072, 0.7629], ["F", "4e", 0.2498, 0.0502, 0.1389], ["F", "4e", 0.3058, 0.0078, 0.482], ["F", "4e", 0.318, 0.0079, 0.9779], ["F", "4e", 0.4456, 0.7439, 0.2405], ["F", "4e", 0.4665, 0.737, 0.8865], ["F", "4e", 0.4876, 0.2227, 0.3898]], "relaxed_in": "r²SCAN+U (U = 2.5 eV on Fe)", "starting_structure": "a calculated one from the Materials Project", "slab": {"atoms": 120, "thickness_A": 17.3, "surface_cell": {"a": 6.26, "b": 15.79, "gamma": 90.0}}}, "ground_state": {"method": "r²SCAN+U", "program": "dft", "energy_above_hull_meV_per_atom": 0, "magnetic_order": "antiferromagnetic"}, "notes_on_the_results": {"notes": ["Those differ slightly, which adds to the error of any difference between the runs, and can by itself fail a check.", "The slab, or the cell that it's set against, may not have kept the crystal's state of spins and orbitals. So its figures are unreliable, and none is given as a value."], "on_the_method": {"known_error": "None applies, since it gives no value."}}, "run_times": {"this_property": ["The learned potential PET-OMat, first guess at the structure, which DFT may not use (120 atoms): 15 s on 4 vCPUs (Intel Xeon).", "The learned potential PET-OMat, screening and relaxations of candidate slabs, 6 runs: from 8 s (at most 96 atoms) to 4.0 min (at most 200 atoms, 3 faces) on 16 vCPUs, summing to 10 min.", "r²SCAN+U relaxation in a fixed cell, 4 runs (120 atoms, spin-polarised): from 15 min (16 k-points, 6 steps) to 33 min (6 k-points, cell with vacuum, 13 steps) on 16 vCPUs, summing to 86 min.", "r²SCAN+U single point, 5 runs (120 atoms, spin-polarised): from 2.9 min (16 k-points) to 13 min (8 k-points, cell with vacuum) on 16 vCPUs, summing to 30 min.", "r²SCAN+U relaxation in a fixed cell, with its SCF unconverged (120 atoms, 3 k-points, spin-polarised, cell with vacuum): 43 min on 16 vCPUs (AMD EPYC).", "r²SCAN+U relaxation in a fixed cell (120 atoms, 3 k-points, spin-polarised, cell with vacuum, 11 steps): 6.8 h on 32 vCPUs (Intel Xeon).", "r²SCAN+U single point, with its SCF unconverged, 4 runs (240 atoms, 8 k-points, spin-polarised, cell with vacuum): 2.7 to 14 h each on 32 vCPUs, summing to 34 h.", "r²SCAN+U single point, out of memory, 2 runs (240 atoms, 8 k-points, spin-polarised, cell with vacuum): 34 to 51 s each on 32 vCPUs (AMD EPYC).", "r²SCAN+U single point with band energies, 2 runs (120 atoms, bands at 1 k-point, spin-polarised): 59 s (4 k-points) and 82 s (8 k-points) on 16 vCPUs (AMD EPYC).", "HSE06 single point with band energies (120 atoms, 4 k-points, bands at 1 k-point, spin-polarised): 4.5 min on 32 vCPUs (AMD EPYC).", "Together these used 1362 vCPU-hours.", "These runs were for 5 cuts of its faces together."]}}